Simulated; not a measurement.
{"formula": "HfFe2", "space_group": "P6_3/mmc", "property": "electric field gradients and quadrupole couplings", "method": {"name": "r²SCAN", "program": "dft", "known_error": "In our tests on 74 crystals, none a known magnet or with a U, 83 quadrupole couplings lay typically 10% from the measured ones, but small ones can be far off, and in four salts with nearly degenerate d orbitals Fe's Mössbauer splittings were mostly 1.6 to 3 times too large."}, "notes": ["The gradients are for atoms at rest. Vzz is the tensor's principal value of largest size. A coupling is the size of eQVzz/h, for the isotope's tabulated quadrupole moment Q (Stone, IAEA, INDC(NDS)-0833, 2021). A site's number counts its element's sites in the structure's order.", "Spin–orbit coupling is left out, which can move the gradients at and beside Hf. In our tests it moved some heavy elements' by next to nothing, and Bi's in Bi₂Se₃ by over half.", "The gradients are those of the magnetic state, whose order, uneven filling of the orbitals or slight distortion can give a site a gradient or an asymmetry that the structure's symmetry forbids. Where it makes a site's atoms differ, the largest is given. An NQR line leaves out the hyperfine field of that order, which would split it.", "The remaining notes are on the crystal's structure and ground state.", "r²SCAN puts the magnetic metals Cr, Fe and Co too low in energy beside many of their compounds, so one that has been made can seem unstable, most of all where that element is among its competing phases.", "r²SCAN can give a metal moments that are too large, or that the real one lacks, and can choose the wrong order."], "caution": "Some of these results are doubtful; see the notes after them.", "values": {"sites": {"Hf": {"Vzz_1e21_V_per_m2": -0.26, "asymmetry": 0.0, "Vzz_axis": "along c (towards a neighbouring Hf)", "isotope": "177Hf", "quadrupole_coupling_size_MHz": 20.9, "highest_NQR_line_MHz": 4.48}, "Fe1": {"Vzz_1e21_V_per_m2": -6.03, "asymmetry": 0.0}, "Fe2": {"Vzz_1e21_V_per_m2": -4.72, "asymmetry": 0.33}}}, "structure": {"cell": {"a": 4.983, "c": 8.105}, "sites": [["Hf", "4f", "1/3", "2/3", 0.0614], ["Fe", "2a", 0, 0, 0], ["Fe", "6h", 0.8323, 0.6646, 0.25]], "relaxed_in": "r²SCAN", "starting_structure": "a calculated one from the Materials Project"}, "ground_state": {"method": "r²SCAN", "program": "dft", "energy_above_hull_meV_per_atom": 12, "magnetic_order": "ferrimagnetic"}, "notes_on_the_results": {"notes": ["At Hf, a coarser mesh of k-points changes the gradient by 6%.", "At Fe1 and Fe2, a coarser mesh of k-points may change the gradient by up to a quarter, or by 0.04 × 10²¹ V/m² where it is small.", "The remaining notes are on the crystal's structure and ground state.", "The crystal lies 12 meV per atom above another structure of this formula, one from the Materials Project in space group Fd-3m."]}, "run_times": {"this_property": ["r²SCAN single point with electric field gradients, 2 runs (12 atoms, spin-polarised): 27 s (600 k-points) and 48 s (1,352 k-points) on 16 vCPUs (AMD EPYC)."]}}